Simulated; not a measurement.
{"formula": "La6SeS5", "space_group": "C2/m", "property": "band gap", "method": {"name": "HSE06, without phonons or spin–orbit coupling", "program": "dft", "known_error": "In our tests HSE06 closed several narrow gaps, of up to 0.3 eV, and an optical one of 0.75 eV. A zero can also be false where the real crystal has a lower symmetry."}, "notes": ["The calculation keeps the crystal's symmetry, so it could miss a gap that needs orbitals or charges to order, or atoms to pair."], "values": {"band_gap_eV": 0.0}, "structure": {"cell": {"a": 7.23, "b": 12.52, "c": 7.232, "beta": 109.51}, "sites": [["La", "4i", 0.2549, 0, 0.7437], ["La", "8j", 0.2439, 0.3298, 0.7425], ["Se", "2a", 0, 0, 0], ["S", "2d", 0, 0.5, 0.5], ["S", "4g", 0, 0.3331, 0], ["S", "4h", 0, 0.1637, 0.5]], "relaxed_in": "r²SCAN+rVV10", "starting_structure": "a calculated one from the Alexandria database"}, "ground_state": {"method": "r²SCAN+rVV10", "program": "dft", "energy_above_hull_meV_per_atom": 4, "band_gap_eV": 0.0, "magnetic_order": "none"}, "run_times": {"this_property": ["HSE06 single point with band energies (12 atoms, 60 k-points, bands at 11 k-points): 40 s on 16 vCPUs (AMD EPYC)."]}}